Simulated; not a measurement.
{"formula": "PbZrO3", "space_group": "R-3c", "property": "quasiparticle band gap", "method": {"name": "G₀W₀ from r²SCAN, without phonons or spin–orbit coupling, but for the values that name the coupling", "program": "dft", "known_error": "In our tests on 47 oxides of early transition metals, G₀W₀ from r²SCAN was nearly always too wide: by 0.3 eV on average against ten band gaps, and by 1.2 against 37 edges of absorption. With Ti, V or Cr that is probably partly because our basis is incomplete."}, "notes": ["For the gap with spin–orbit coupling, each band edge is moved as the coupling moves it in r²SCAN.", "Excitons absorb light below this gap: by some tens of meV in a covalent semiconductor, by up to several tenths of an eV in an oxide, and by 1 to 4 eV where molecular ions or separate groups, such as NO₂⁻ or VO₄³⁻, hold them.", "The DFT code gives the quasiparticle levels, and our own scripts extrapolate them in plane waves and k-points and interpolate them onto a denser mesh of k-points.", "Coordinates of k are in the reciprocal axes of the conventional cell."], "caution": "The crystal's structure or ground state is in some doubt; see the notes after the results.", "structure": {"cell": {"a": 5.864, "c": 14.259}, "sites": [["Pb", "6a", 0, 0, 0.25], ["Zr", "6b", 0, 0, 0], ["O", "18e", 0.4346, 0, 0.25]], "relaxed_in": "r²SCAN", "starting_structure": "a calculated one from the Open Quantum Materials Database"}, "values": {"band_gap_eV": 4.1, "gap_type": "direct", "valence_top_at": "zone-boundary point k = (0, 0.5, 1)", "conduction_bottom_at": "zone-boundary point k = (0, 0.5, 1)", "least_direct_gap_eV": 4.1, "numerical_error_eV": 0.1, "quasiparticle_weight_at_valence_top": 0.76, "quasiparticle_weight_at_conduction_bottom": 0.82, "gap_between_the_same_states_in_r²SCAN_eV": 3.2, "gap_between_the_same_states_with_bare_exchange_eV": 10.4, "band_gap_with_spin_orbit_eV": 3.72, "least_direct_gap_with_spin_orbit_eV": 3.72}, "ground_state": {"method": "r²SCAN", "program": "dft", "energy_above_hull_meV_per_atom": 50, "band_gap_eV": 3.2, "band_gap_with_spin_orbit_eV": 2.83, "magnetic_order": "none"}, "notes_on_the_results": {"notes": ["On 50 k-points, with the screening and the empty bands cut off at 100 eV, G₀W₀'s gap is an unconverged 3.65 eV. Extrapolating the mesh, from 16 and 50 points, changes that by +0.02 eV. Extrapolating the basis, by runs with harder PAW files and cutoffs of up to 260 eV on a coarser mesh, and by a remainder that is fitted to higher cutoffs in small cells, changes it by +0.43 eV. The numerical error is about ±0.10 eV, mostly from the basis.", "The remaining notes are on the crystal's structure and ground state.", "Another structure of this formula, a measured one (COD 2003071) in space group Pbam, lies 16 meV per atom below the crystal."]}, "run_times": {"this_property": ["G₀W₀@r²SCAN quasiparticle energies with their ground state, 6 runs (10 atoms): from 7 s (4 k-points, 365 bands, 100 eV screening cutoff) to 51 s (4 k-points, 1,400 bands, 260 eV screening cutoff) on 4 vCPUs (Intel Xeon), summing to 2.5 min.", "r²SCAN single point with band energies (10 atoms, 4×4×4 k-mesh, bands at 10 k-points): 9 s on 4 vCPUs (Intel Xeon).", "r²SCAN+SOC single point with band energies (10 atoms, 4×4×4 k-mesh, with a search for the band edges over many further k-points): 7 s on 16 vCPUs (Intel Xeon).", "Together these used 13 vCPU-minutes."]}}